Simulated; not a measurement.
{"formula": "LaSe2", "space_group": "I4/mmm", "property": "plasma frequency and Fermi velocity", "method": {"name": "r²SCAN+rVV10", "program": "The DFT code and BoltzTraP2 26.3.1", "known_error": "In our tests on 28 metals, its plasma frequencies missed the measured ones by 13% in the median and were mostly too high, most of all in the magnets Fe and FeSn, at 1.7 and 2.6 times the measured."}, "notes": ["BoltzTraP2 interpolated the bands from 2208 irreducible k-points. The sums over the Fermi surface are at 300 K, without spin–orbit coupling. The plasma frequency is Drude's, unscreened. All electrons are taken to have one mean free path λ, which isn't calculated. Correlations that make electrons heavier are left out."], "caution": "Some of these results are doubtful; see the notes after them.", "values": {"plasma_frequency_eV": 4.73, "rms_fermi_velocity_1e5_m_per_s": 12.1, "resistivity_times_mean_free_path_1e-16_ohm_m2": 26.6, "lowest_plasma_frequency_eV": 0.14, "highest_plasma_frequency_eV": 5.79, "resistivity_times_mean_free_path_along_best_axis_1e-16_ohm_m2": 17.7, "resistivity_times_mean_free_path_along_worst_axis_1e-16_ohm_m2": null}, "structure": {"cell": {"a": 4.213, "c": 17.266}, "sites": [["La", "4e", 0, 0, 0.1375], ["Se", "4c", 0, 0.5, 0], ["Se", "4e", 0, 0, 0.3162]], "relaxed_in": "r²SCAN+rVV10", "starting_structure": "a calculated one from the Alexandria database"}, "ground_state": {"method": "r²SCAN+rVV10", "program": "dft", "energy_above_hull_meV_per_atom": 53, "magnetic_order": "none"}, "notes_on_the_results": {"notes": ["The plasma frequency is 5.79 eV in the ab plane and 0.14 along c, with a root mean square of 4.73. On their own k-mesh, these sums have 0.15 states per eV and atom at the Fermi level.", "The resistivity times λ is 17.7 × 10⁻¹⁶ Ω m² in the ab plane and 29000 along c, with a harmonic mean of 26.6. A product of over 999 isn't given as a value, since it is only rough, and the k-mesh's noise can make it far too low.", "A plasma frequency under 0.2 eV may be mostly the k-mesh's noise.", "The remaining notes are on the crystal's structure and ground state.", "The crystal lies 53 meV per atom above another structure of this formula, one from the Materials Project in space group P2_1/c."]}, "run_times": {"this_property": ["r²SCAN+rVV10 single point with band energies (6 atoms, 400 k-points, bands at 60 k-points): 25 s on 4 vCPUs (Intel Xeon).", "r²SCAN+rVV10 single point with band energies, 8 runs (6 atoms, 400 k-points): from 8 s (bands at 157 k-points) to 43 s (bands at 2,208 k-points) on 16 vCPUs (Intel Xeon), summing to 2.2 min.", "BoltzTraP2, band interpolation and Boltzmann transport, 5 runs (6 atoms, 2 bands): from 4 s (60 irreducible k-points) to 30 s (2,208 irreducible k-points) on 4 vCPUs (AMD EPYC), summing to 50 s.", "Together these used 41 vCPU-minutes."]}}